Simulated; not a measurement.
{"formula": "BiGa2S4", "space_group": "P4/nnc", "property": "elastic stiffness", "method": {"name": "r²SCAN, from the stresses under strains of about 1% with the atoms relaxed, at 0 K", "program": "dft", "known_error": "In our tests of r²SCAN on semiconductors and insulators without moments, the bulk modulus was typically 6% from the measured one (167 crystals), and the shear modulus 4%, mostly too high (57)."}, "notes": ["The constants are the independent ones, in Voigt's notation, with x along a and y in the plane of a and b.", "The first three moduli are a polycrystal's, as Hill's means of Reuss's and Voigt's bounds, and they give the sound speeds and the Debye temperature. The hydrostatic bulk modulus is a single crystal's, in the limit of zero pressure. The minimum conductivity is Cahill's estimate of what vibrations alone would carry in the same solid fully disordered, at high temperature, and isn't the crystal's.", "An elastically stable crystal can still have unstable vibrations.", "The values leave out spin–orbit coupling.", "The remaining notes are on the crystal's structure and ground state.", "Without spin–orbit coupling, the gap in r²SCAN of a compound of Pb, Bi or Po can be far wider than the real one, as it is in PbTe and Bi₂Te₃.", "With spin–orbit coupling a gap in r²SCAN is usually too narrow, so it needn't be nearer the real one than the gap without."], "structure": {"origin_choice": 2, "cell": {"a": 7.594, "c": 12.113}, "sites": [["Bi", "4e", 0.25, 0.25, 0.1201], ["Ga", "4c", 0.25, 0.75, 0.75], ["Ga", "4d", 0.25, 0.75, 0], ["S", "16k", 0.0891, 0.5903, 0.6252]], "relaxed_in": "r²SCAN", "starting_structure": "a calculated one from the Materials Project"}, "values": {"bulk_modulus_GPa": 24.7, "shear_modulus_GPa": 19.9, "young_modulus_GPa": 47.1, "poisson_ratio": 0.18, "elastically_stable": true, "elastic_constants_GPa": {"C11": 55.2, "C12": -1.8, "C13": 7.4, "C33": 98.0, "C44": 15.8, "C66": 12.0}, "density_g_per_cm3": 4.53, "hydrostatic_bulk_modulus_GPa": 23.3, "bulk_modulus_bounds_GPa": [23.3, 26.0], "shear_modulus_bounds_GPa": [18.1, 21.7], "universal_anisotropy_index": 1.1, "bulk_over_shear_modulus": 1.24, "young_moduli_along_x_y_z_GPa": [54.5, 54.5, 95.9], "linear_compressibilities_along_x_y_z_per_TPa": [17.7, 17.7, 7.53], "longitudinal_sound_speed_km_per_s": 3.36, "transverse_sound_speed_km_per_s": 2.1, "mean_sound_speed_km_per_s": 2.31, "debye_temperature_K": 235, "minimum_lattice_thermal_conductivity_W_per_m_K": 0.49}, "ground_state": {"method": "r²SCAN", "program": "dft", "energy_above_hull_meV_per_atom": 0, "magnetic_order": "none"}, "run_times": {"this_property": ["r²SCAN relaxation in a fixed cell for the elastic constants, 5 runs (28 atoms, 36 k-points): from 20 s (3 steps) to 39 s (6 steps) on 16 vCPUs (AMD EPYC), summing to 2.6 min."]}}